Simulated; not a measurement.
{"subject": "Segregation of Zn in place of Al to the (101)[010] symmetric tilt boundary of CuAl2 (θ phase)", "series": ["Guests in place of Al at the (101)[010] symmetric tilt boundary of CuAl2 (θ phase), in which the guest changes", "Zn in place of Al at the grain boundaries of CuAl2 (θ phase), in which the boundary changes"], "method": "Plane-wave PAW r²SCAN, at a cutoff of 450 eV, with no spin–orbit coupling, zero-point energy or entropy. The periodic cell has 168 sites and one guest for every 0.92 nm² of the boundary, 9.8 Å from its images. Its size is fixed, and its second boundary, whose atoms are held, is 13.3 Å away. The learned potential PET-MAD proposed forms at the boundary from 42 starts. r²SCAN relaxed 6 of those forms, mostly the likeliest to be lowest. The perfect crystal, in a cell of 96 sites, was searched likewise. Throughout, the perfect crystal included, the guest replaces one Al atom. It may prefer another sort of site, which isn't compared here. A guest beside a vacancy wasn't tried, and a large one may lie lower there. Relaxations ran to 0.015 eV/Å, looser than the program's default, on 4 k-points with a Gaussian smearing of 0.25 eV. Each energy is a single point on 23 k-points, at a smearing of 0.15 eV, with a search for lower electronic states, extrapolated to no smearing. In those the program solves a few k-points and interpolates to the rest, which isn't its default, and the search's trials take a coarser mesh. The other cells' meshes are about as dense. The other methods are such single points on r²SCAN's lowest structures, scaled to their own volume of CuAl2: PBEsol (360 eV, lengths × 1.0011) and RPBE (360 eV, lengths × 1.0199). Neighbours are an element's atoms up to 1.25 times as far as its nearest. A segregation energy is a form's energy less that of the guest's lowest form in the perfect crystal, so a negative one means that the boundary binds it. Whether the guest would dissolve or precipitate isn't tested.", "known_errors": "In our tests on 6 cases in conducting compounds, twice the area moved the lowest segregation energy by 0.03 eV on average (3% of the mean size, and at most 0.05 eV), and the change in the work of separation by 0.02 eV on average (2% of the mean size, and at most 0.03 eV). Harder searches on other potentials found a form over 0.05 eV lower, in the bulk or at the boundary, in 1 of 20 random cases, and on the faces in 1 of 20. The wider cells were of NiAl, RuAl and TiN, the searches were in those, ZrN and TaN, and neither had a silicide or an antisite.", "lab_check": "Too few measurements could be compared to pass or fail our segregation energies in conducting compounds. Against the only one, a loosely measured free energy in NiAl, r²SCAN bound the guest too strongly, by 438% of the measured size.", "clean_boundary": {"method": "r²SCAN", "crystal": "θ phase", "disorientation_deg": 77.37, "energy_J_m2": 0.232, "excess_volume_A": 0.16, "work_of_separation_J_m2": 2.21, "roomiest_hole_radius_A": 1.97, "roomiest_hole_radius_in_the_bulk_A": 1.85, "repeat_in_coincidence_cells": 1, "found_by": "A search of 2,770 trials on interatomic potentials, ranked by the learned PET-MAD, varied the grains' slide, the boundary's number of atoms and its repeat, at the crystal's composition. r²SCAN relaxed the lowest candidates, and this is the lowest of those that ended soundly, or the simplest that ties with it. Another form lies within 3% of its energy."}, "in_the_perfect_crystal": [{"form": "in place of Al", "r²SCAN": {"site_without_the_guest": {"neighbours": "4 Cu at a mean 2.56 Å and 11 Al at a mean 3.04 Å", "Voronoi_volume_A3": 15.6}, "guest_to_neighbours_A": {"Cu": [2.56, 2.56, 2.57, 2.57], "Al": [2.7, 2.81, 2.82, 3.07, 3.07, 3.08, 3.08, 3.16, 3.16, 3.21, 3.21]}, "guest_Voronoi_volume_A3": 15.5, "largest_move_of_the_host_A": 0.03, "guest_Bader_charge_e": -0.07}}], "at_the_boundary": [{"form": "in place of Al, on the plane (the tightest site)", "such_places_per_nm2": 4.34, "r²SCAN": {"site_without_the_guest": {"neighbours": "4 Cu at a mean 2.48 Å and 9 Al at a mean 2.94 Å", "Voronoi_volume_A3": 14.5}, "guest_to_neighbours_A": {"Cu": [2.41, 2.42, 2.49, 2.69], "Al": [2.6, 2.61, 2.84, 2.85, 2.92, 3.04, 3.07, 3.07, 3.25]}, "guest_Voronoi_volume_A3": 14.3, "largest_move_of_the_host_A": 0.08, "guest_Bader_charge_e": -0.33, "segregation_energy_eV": -0.22}}, {"form": "in place of Al, 1.6 Å from the plane", "such_places_per_nm2": 8.67, "r²SCAN": {"site_without_the_guest": {"neighbours": "4 Cu at a mean 2.58 Å and 11 Al at a mean 3.07 Å", "Voronoi_volume_A3": 16.3}, "guest_to_neighbours_A": {"Cu": [2.56, 2.58, 2.58, 2.59], "Al": [2.84, 2.87, 2.97, 3.0, 3.08, 3.11, 3.12, 3.14, 3.16, 3.22, 3.27]}, "guest_Voronoi_volume_A3": 16.4, "largest_move_of_the_host_A": 0.13, "guest_Bader_charge_e": 0.07, "segregation_energy_eV": -0.1}}, {"form": "in place of Al, on the plane (the roomiest site)", "such_places_per_nm2": 4.34, "r²SCAN": {"site_without_the_guest": {"neighbours": "4 Cu at a mean 2.61 Å and 13 Al at a mean 3.23 Å", "Voronoi_volume_A3": 17.3}, "guest_to_neighbours_A": {"Cu": [2.5, 2.54, 2.78, 2.79], "Al": [2.9, 2.91, 2.91, 3.01, 3.01, 3.09, 3.13, 3.4, 3.41, 3.48, 3.49, 3.51, 3.53]}, "guest_Voronoi_volume_A3": 17.3, "largest_move_of_the_host_A": 0.06, "guest_Bader_charge_e": 0.0, "segregation_energy_eV": -0.09}}, {"form": "in place of Al, 2.4 Å from the plane", "such_places_per_nm2": 8.67, "r²SCAN": {"site_without_the_guest": {"neighbours": "4 Cu at a mean 2.59 Å and 9 Al at a mean 2.98 Å", "Voronoi_volume_A3": 15.8}, "guest_to_neighbours_A": {"Cu": [2.51, 2.57, 2.69, 2.7], "Al": [2.63, 2.64, 2.8, 2.96, 2.99, 3.09, 3.18, 3.21, 3.25]}, "guest_Voronoi_volume_A3": 15.8, "largest_move_of_the_host_A": 0.06, "guest_Bader_charge_e": -0.17, "segregation_energy_eV": -0.08}}, {"form": "in place of Al, 3.5 Å from the plane", "such_places_per_nm2": 8.67, "r²SCAN": {"site_without_the_guest": {"neighbours": "4 Cu at a mean 2.54 Å and 10 Al at a mean 3.04 Å", "Voronoi_volume_A3": 15.7}, "guest_to_neighbours_A": {"Cu": [2.54, 2.55, 2.56, 2.56], "Al": [2.64, 2.79, 2.81, 3.07, 3.09, 3.09, 3.15, 3.15, 3.21, 3.28]}, "guest_Voronoi_volume_A3": 15.6, "largest_move_of_the_host_A": 0.05, "guest_Bader_charge_e": -0.12, "segregation_energy_eV": -0.04}}], "lowest_form": {"segregation_energy_eV": {"r²SCAN": -0.22, "PBEsol": -0.23, "RPBE": -0.18}, "agreement": "The methods agree on the sign. In r²SCAN, PBEsol and RPBE the boundary binds the guest. They span 0.05 eV, or 22% of the largest."}, "cohesion": {"method": "The cell is parted at the weakest cut that was found for the clean boundary (others may be as weak) by 13 Å of vacuum, with a dipole correction, and relaxed. The change in the work of separation is the guest's energy on the faces less that in its lowest form at the boundary (Rice and Wang's measure), so a positive one strengthens it and a negative one embrittles it. This is ideal brittle parting, with no plasticity, and it matters only as far as the guest gathers there. r²SCAN relaxed 4 of the potential's forms on the faces.", "lab_check": "Too few measurements could be compared to pass or fail our changes to cohesion in conducting compounds. r²SCAN had the right sign for 0 of 2 guests that mechanical tests find to strengthen NiAl's boundaries, or for 2 of 2 with the guest left where the cut finds it. No other compound was checked.", "with_the_guest_in_its_lowest_form_on_or_just_under_either_face": {"form": "in place of Al, in the outermost plane of a face that ends in Al and Cu", "r²SCAN": {"site_without_the_guest": {"neighbours": "3 Cu at a mean 2.50 Å and 6 Al at a mean 3.11 Å"}, "guest_to_neighbours_A": {"Cu": [2.43, 2.52, 2.54], "Al": [2.73, 2.74, 2.74, 3.38]}, "largest_move_of_the_host_A": 0.13, "guest_Bader_charge_e": 0.01, "change_in_work_function_eV": -0.01, "segregation_energy_eV": -0.13}, "change_in_work_of_separation_eV_per_guest": {"r²SCAN": 0.09, "PBEsol": 0.08, "RPBE": -0.07}, "at_this_coverage": {"r²SCAN": {"J_m2": 0.02, "percent_of_the_clean_work": 0.7}}, "agreement": "The methods disagree on the sign. In RPBE it lowers the work of separation of the boundary. In r²SCAN and PBEsol it raises the work of separation of the boundary. They span 0.16 eV, or 178% of the largest."}, "with_the_guest_left_where_that_cut_finds_it": "the same form"}, "structure": {"about": "The lowest form at the boundary, relaxed in r²SCAN, in Å, from the guest outwards. The boundary is normal to z.", "cell": [[9.002, -3.842, 0.0], [6.001, 7.685, 0.0], [0.0, 0.0, 26.559]], "atoms": "Zn 0.00 0.00 0.00; Cu 1.03 0.99 -1.95; Cu 1.02 0.99 1.95; Cu -2.10 -1.34 0.00; Al -1.09 -0.55 2.30; Al -1.09 -0.55 -2.30; Cu 0.93 2.52 0.00; Al 1.90 -1.42 -1.57; Al 1.90 -1.42 1.57; Al -0.11 -2.91 0.01; Al 2.89 0.94 0.01; Al -1.09 2.41 1.56; Al -1.09 2.41 -1.56; Al -3.11 0.92 0.01; Cu 0.98 -0.55 -3.80; Cu 0.97 -0.55 3.81; Cu -1.99 -2.87 -1.95; Cu -2.00 -2.87 1.96; Cu 3.93 -1.32 0.00; Al 1.88 3.29 -2.36; Al 1.88 3.29 2.36; Al 0.02 1.79 -4.16; Al 0.02 1.79 4.17; Al 0.00 -2.88 3.50; Al 0.00 -2.88 -3.50; Al -4.11 -1.42 -1.56; Al -4.11 -1.43 1.57; Al -2.97 0.94 3.49; Al -2.97 0.94 -3.49; Al 3.01 0.95 3.50; Al 3.01 0.96 -3.50; Al 2.94 -3.75 0.00; Al -0.10 4.77 0.01; Al -3.03 -3.78 0.00; Cu 0.93 -5.18 0.00; Al 1.87 -4.40 2.37; Al 1.87 -4.40 -2.37; Cu -2.02 3.29 -3.81; Cu -2.02 3.28 3.81; Cu -4.99 0.98 -1.95; Al 4.88 -0.56 2.37; Al 4.88 -0.56 -2.37; Cu -5.00 0.98 1.96; Al -1.07 -0.55 -5.36; Al -1.07 -0.55 5.36; Al -2.98 -2.05 -4.17; Al -2.98 -2.05 4.17; Al 3.02 -2.05 4.18; Al 3.02 -2.05 -4.17; Cu -1.99 4.82 -1.95; Cu -2.00 4.82 1.96; Al 4.90 2.41 1.57; Al 4.90 2.42 -1.56; Al 0.01 4.80 3.50; Al 0.01 4.80 -3.51; Al 5.98 0.04 0.00; Cu 0.97 -2.05 5.70; Cu 0.98 -2.04 -5.70; Cu -2.02 1.79 -5.69; Cu -2.03 1.79 5.69; Cu -5.02 -0.55 -3.81; Cu -5.02 -0.55 3.81; Al 1.92 0.30 -6.04; Al 1.93 0.30 6.04; Cu 3.98 3.29 -3.81; Cu 3.98 3.29 3.82; Al 1.93 3.29 -5.37; Al 1.93 3.29 5.37; Al -1.08 -3.54 -6.04; Al -1.08 -3.54 6.04; Cu 3.97 1.79 5.70; Cu 3.97 1.80 -5.70; Al 1.93 -4.39 -5.37; Al 1.93 -4.39 5.37; Al -4.08 0.30 -6.04; Al -4.07 0.30 6.04; Al 4.93 -0.55 -5.37; Al 4.93 -0.55 5.37; Al -1.08 4.14 -6.04; Al -1.08 4.14 6.04; Al 0.01 1.79 7.23; Al 0.02 1.79 -7.24; Al 6.02 1.79 4.18; Al 6.02 1.79 -4.17; Cu -2.03 0.29 -7.58; Cu -2.03 0.29 7.58; Cu -5.03 -2.05 -5.70; Cu -5.03 -2.05 5.70; Al 0.01 -1.20 7.91; Al 0.01 -1.20 -7.91; Al -2.99 -2.05 -7.24; Al -2.99 -2.05 7.23; Al 3.01 -2.05 7.23; Al 3.02 -2.05 -7.24; Cu 0.97 -3.55 -7.58; Cu 0.97 -3.55 7.58; Cu 3.97 0.29 -7.58; Cu 3.97 0.29 7.58; Cu 0.97 4.13 -7.58; Cu 0.97 4.13 7.58; Al -2.99 2.64 7.91; Al -2.99 2.64 -7.91; Al 3.01 2.64 7.91; Al 3.01 2.64 -7.91; Al 1.92 0.29 9.10; Al 1.92 0.29 -9.10; Al 6.01 1.79 7.23; Al 6.02 1.79 -7.24; Cu -2.04 -1.20 9.46; Cu -2.04 -1.20 -9.47; Al -1.08 -3.55 9.10; Al -1.08 -3.55 -9.10; Cu 0.96 2.64 9.46; Cu 0.96 2.64 -9.47; Al -1.07 1.13 -9.77; Al -1.07 1.13 9.77; Al -4.08 0.29 9.10; Al -4.08 0.29 -9.10; Al -5.99 -1.20 -7.91; Al -5.99 -1.20 7.91; Al -1.08 4.14 9.10; Al -1.08 4.14 -9.10; Al 1.93 -2.71 -9.77; Al 1.93 -2.71 9.77; Cu 3.96 -1.20 9.46; Cu 3.97 -1.20 -9.47; Cu 0.96 -5.04 9.46; Cu 0.96 -5.04 -9.47; Al -4.07 -2.71 -9.77; Al -4.07 -2.71 9.77; Al 0.06 -1.20 10.91; Al 0.06 -1.20 -10.91; Al 4.93 1.13 9.77; Al 4.93 1.13 -9.77; Cu 0.93 1.11 11.32; Cu 0.93 1.11 -11.33; Al -2.94 2.64 10.91; Al -2.94 2.64 -10.91; Al 3.06 2.64 10.91; Al 3.06 2.64 -10.91; Cu -2.07 -2.73 11.32; Cu -2.07 -2.73 -11.33; Al -2.97 -0.34 11.71; Al -2.97 -0.34 -11.71; Al 3.03 -0.34 11.71; Al 3.03 -0.34 -11.71; Al 0.03 3.50 11.71; Al 0.03 3.50 -11.71; Al 0.03 -4.18 11.71; Al 0.03 -4.18 -11.71; Cu -5.07 1.11 11.32; Cu -5.07 1.11 -11.33; Al -5.94 -1.20 10.91; Al -5.94 -1.20 -10.91; Cu -2.07 4.95 11.32; Cu -2.07 4.95 -11.33; Cu 1.01 -0.43 13.28; Al -0.96 1.15 13.28; Al -1.03 -1.82 13.28; Al 1.97 2.02 13.28; Al 2.04 -2.69 13.28; Cu -1.99 3.41 13.28; Al -4.03 2.02 13.28; Al -3.96 -2.69 13.28; Cu -4.99 -0.43 13.28; Al 5.04 1.15 13.28; Cu 4.01 3.41 13.28; Al -7.03 -1.82 13.28"}, "run_times": ["relaxations with the learned potential PET-MAD, which propose the guest's sites, 3 runs (96 to 168 atoms): 47 to 160 s each on 16 vCPUs (AMD EPYC, Intel Xeon).", "r²SCAN relaxation, 16 runs (96 to 168 atoms): 74 to 376 s each on 8 vCPUs (AMD EPYC, Intel Xeon).", "r²SCAN single point, with a search for lower electronic states, in the DFT code, 2 runs (96 atoms): 360 to 375 s each on 8 vCPUs (AMD EPYC).", "PBEsol stresses of the perfect crystal, for its lattice, in the DFT code (6 atoms): 51 s on 16 vCPUs (AMD EPYC).", "PBEsol single point, with a search for lower electronic states, in the DFT code, 2 runs (96 atoms): 139 to 158 s each on 8 vCPUs (AMD EPYC, Intel Xeon).", "RPBE stresses of the perfect crystal, for its lattice, in the DFT code (6 atoms): 49 s on 16 vCPUs (AMD EPYC).", "RPBE single point, with a search for lower electronic states, in the DFT code, 2 runs (96 atoms): 138 to 272 s each on 8 vCPUs (AMD EPYC, Intel Xeon).", "r²SCAN single point, with a search for lower electronic states, in the DFT code, 9 runs (168 atoms): 26 to 56 s each on one H200.", "PBEsol single point, with a search for lower electronic states, in the DFT code, 4 runs (168 atoms): 16 to 27 s each on one H200.", "RPBE single point, with a search for lower electronic states, in the DFT code, 4 runs (168 atoms): 18 to 35 s each on one H200."]}